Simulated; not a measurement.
{"formula": "MnSc2SnO6", "space_group": "R3", "property": "surface energy and band edges", "of": {"face": "(1 0 -1 1)", "terminations": ["O, with Sc at 0.43 Å beneath it as cut", "Mn, with O at 0.39 Å beneath it as cut"]}, "method": {"name": "r²SCAN+U (U = 1.7 eV on Mn) on a slab", "program": "dft"}, "notes": ["The cut breaks 11.1 Mn–O (2.11 to 2.34 Å) and 11.1 Sc–O (2.05 to 2.21 Å) bonds per nm², for the two new faces together.", "The slab's two sides differ, so its energy and stress are their means, and any pair of numbers is in the order of the terminations.", "With a U, the d or f electrons at a face may have several states, and no other was sought.", "The slab is bare and stoichiometric. A learned potential (PET-OMat) chose its cut.", "The values leave out spin–orbit coupling.", "The remaining notes are on the crystal's structure and ground state.", "In our tests on oxides of divalent Mn or Ni, the gap in r²SCAN with a U was mostly too narrow, by up to 1.8 eV.", "r²SCAN+U can choose the wrong magnetic order, or give one to a crystal that really has none."], "caution": "Some of these results are doubtful; see the notes after them.", "structure": {"cell": {"a": 5.352, "c": 14.373}, "sites": [["Mn", "3a", 0, 0, 0], ["Sc", "3a", 0, 0, 0.2164], ["Sc", "3a", 0, 0, 0.7188], ["Sn", "3a", 0, 0, 0.5111], ["O", "9b", 0.0044, 0.3122, 0.1152], ["O", "9b", 0.0486, 0.6811, 0.2781]], "relaxed_in": "r²SCAN+U (U = 1.7 eV on Mn)", "starting_structure": "a calculated one from the Alexandria database", "slab": {"atoms": 100, "thickness_A": 22.1, "surface_cell": {"a": 5.7, "b": 9.48, "gamma": 85.9}}}, "values": {"mean_surface_energy_J_per_m2": null, "ionisation_energy_eV": null, "electron_affinity_eV": null}, "ground_state": {"method": "r²SCAN+U", "program": "dft", "energy_above_hull_meV_per_atom": 35, "magnetic_order": "antiferromagnetic"}, "notes_on_the_results": {"notes": ["As cut, the slab has an electric field inside, from a polar cut or from charge that passes between its sides, and it wasn't relaxed. Another termination of this face needn't have one. Such a field tilts a slab's levels, and makes its energy depend on its thickness. So its figures are unreliable, and none is given as a value."], "on_the_method": {"known_error": "None applies, since it gives no value."}}, "run_times": {"this_property": ["The learned potential PET-OMat, first guess at the structure, which DFT may not use (20 atoms): 15 s on 4 vCPUs (AMD EPYC).", "The learned potential PET-OMat, screening and relaxations of candidate slabs, 5 runs: from 59 s (at most 96 atoms, 1 face) to 5.3 min (at most 200 atoms, 6 faces) on 16 vCPUs, summing to 13 min.", "r²SCAN+U single point, 19 runs (spin-polarised): from 16 s (20 atoms, 60 k-points) to 26 min (100 atoms, 60 k-points, cell with vacuum) on 16 vCPUs, summing to 71 min.", "r²SCAN+U single point (100 atoms, 66 k-points, spin-polarised, cell with vacuum): 7.8 min on 32 vCPUs (AMD EPYC).", "r²SCAN+U relaxation in a fixed cell, 4 runs (9 k-points, spin-polarised, cell with vacuum): from 41 s (40 atoms, 5 steps) to 76 s (60 atoms, 6 steps) on 16 vCPUs, summing to 3.7 min.", "r²SCAN+U single point with band energies, 3 runs (spin-polarised): from 9 s (20 atoms, 36 k-points, bands at 1 k-point) to 2.7 min (60 atoms, 16 k-points, bands at 38 k-points, cell with vacuum) on 16 vCPUs (AMD EPYC), summing to 5.3 min.", "HSE06 single point with band energies (20 atoms, 36 k-points, bands at 2 k-points, spin-polarised): 71 s on 16 vCPUs (AMD EPYC).", "HSE06 single point, 2 runs (40 atoms, spin-polarised, cell with vacuum): 1.8 min (9 k-points) and 2.4 min (6 k-points) on 16 vCPUs (AMD EPYC).", "Together these used 30 vCPU-hours.", "These runs were for 5 cuts of its faces together."]}}